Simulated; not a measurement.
{"formula": "La3Pd5", "space_group": "P-62m", "property": "orbital make-up of the electronic states", "method": {"name": "r²SCAN, with Löwdin's projections of the states", "program": "our DFT code", "known_error": "In our tests on 61 crystals, our DFT code and VASP agreed within 0.05 eV on a centre and 1 point on a share nine times in ten, but another choice of orbitals often changes a share by 10 to 60% of itself, and typically moves a centre by 0.1 eV, or by 0.3 for an early metal's d and 0.7 for a metal's p."}, "notes": ["Our DFT code projects the states on free atoms' orbitals, made orthogonal by Löwdin's method, and our own script averages over energy, so counts and shares are approximate.", "A shell's centre is the mean energy of the middle 80% of its filled states, over all its element's atoms, and its marks are the means around their 10% and 90% points. Its count includes its share of the bonds, so a formally empty shell has one too.", "Energies are from the Fermi level, and states are counted down to −12 eV, or −17 for La 5d. A shell may have gaps between its marks, so its centre is a mean and needn't be a level. Weight in a distant band can pull a mark far out, and the centre too.", "Densities of states are of both spins, and are converged to about 5%, except beside narrow peaks and in dips. Those at the Fermi level are averaged over about 0.1 eV, so beside a steep edge they take in its tail.", "The rest of the states lies in shells that aren't named, such as most elements' outer s, or in no orbital, as between the atoms. Most metals' empty p shells aren't projected on, so their neighbours' counts and shares take in part of that weight.", "The d shell of La is wide enough to take in part of the neighbours' states, so its weight in the filled states and at the Fermi level can be too high.", "The f shell of La is empty in the free atom, so its count is mixed in from other states, and its weight in the filled states and at the Fermi level depends much on the projection."], "caution": "The crystal's structure or ground state is in some doubt; see the notes after the results.", "values": {"filled_shells": {"La 5d": {"electrons_per_atom": 2.0, "centre_eV": -2.57, "lower_mark_eV": -4.3, "upper_mark_eV": -0.3}, "La 4f": {"electrons_per_atom": 0.2, "centre_eV": -2.54, "lower_mark_eV": -4.0, "upper_mark_eV": -0.4}, "Pd 4d": {"electrons_per_atom": 9.3, "centre_eV": -3.19, "lower_mark_eV": -4.2, "upper_mark_eV": -2.0}}, "states_at_the_fermi_level_per_eV_per_atom": 0.39, "mean_states_per_eV_per_atom_in_ranges_from_the_fermi_level": {"−1.5 to 0 eV": 0.41, "−0.3 to 0 eV": 0.44, "0 to 0.3 eV": 0.63, "0 to 1.5 eV": 0.65}, "shares_at_the_fermi_level_percent": {"La 5d": 50, "Pd 4d": 22, "La 4f": 5, "the rest": 24}, "states_at_the_fermi_level_per_eV_per_atom_of_its_element": {"La 5d": 0.53, "La 4f": 0.047, "Pd 4d": 0.14}}, "structure": {"cell": {"a": 7.171, "c": 4.041}, "sites": [["La", "3f", 0.3509, 0, 0], ["Pd", "2d", "1/3", "2/3", 0.5], ["Pd", "3g", 0.7708, 0, 0.5]], "relaxed_in": "r²SCAN", "starting_structure": "a calculated one, made by putting other elements into a structure from the Materials Project or the Crystallography Open Database and relaxing it with the learned potential PET-OMat"}, "ground_state": {"method": "r²SCAN", "program": "our DFT code", "energy_above_hull_meV_per_atom": 6, "magnetic_order": "none"}, "notes_on_the_results": {"notes": ["Within 1.5 eV of the Fermi level the density of states, per eV and atom and averaged over about 0.1 eV, is highest (1.02) at the upper end of that range. Within 1.5 eV of the Fermi level it is lowest (0.20) at −0.85 eV.", "The remaining notes are on the crystal's structure and ground state.", "The crystal lies 6 meV per atom above another structure of this formula, one built by analogy with a form of La₃Ge₅, in space group Fdd2."]}, "run_times": {"this_property": ["Our DFT code, r²SCAN single point with density of states (8 atoms, 324 k-points, 1,936-point k-mesh for the density of states): 81 s on 4 vCPUs (AMD EPYC)."]}}